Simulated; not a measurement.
{"formula": "CuFeCr4Se8", "space_group": "F-43m", "property": "magnetic ordering temperature, exchange couplings and magnons", "method": {"name": "r²SCAN linear response, with a classical Monte Carlo", "program": "The DFT code and UppASD 6.0.2"}, "notes": ["The spins are turned slightly, with all the electrons free to relax, and the energy is mapped on E = −Σ J e·e over pairs of unit vectors, so a positive J favours parallel spins.", "In a ferrimagnet the Curie–Weiss temperature describes only the susceptibility far above the transition, and says little about the transition itself.", "The magnons are from linear spin-wave theory without anisotropy.", "The Curie–Weiss temperature is much rougher than an ordering temperature, and can have the wrong sign where couplings compete.", "A coupling's neighbours are the number of such pairs that an atom of its first site has, on average.", "An element's sites are numbered as they come in the structure.", "The remaining notes are on the crystal's structure and ground state.", "r²SCAN's large moments can open a gap in a chalcogenide or pnictide of Fe, Co or Ni that is really a metal, as FeSe is, though a real gap may also be over twice as wide.", "r²SCAN can choose the wrong magnetic order, or give one to a crystal that really has none."], "structure": {"cell": {"a": 10.448}, "sites": [["Cu", "4a", 0, 0, 0], ["Fe", "4c", 0.25, 0.25, 0.25], ["Cr", "16e", 0.6271, 0.6271, 0.6271], ["Se", "16e", 0.3826, 0.3826, 0.3826], ["Se", "16e", 0.8671, 0.8671, 0.8671]], "relaxed_in": "r²SCAN", "starting_structure": "a calculated one from the Materials Project"}, "values": {"curie_temperature_K": 270, "mean_field_temperature_K": 393, "curie_weiss_temperature_K": -239, "model_keeps_the_order": true, "magnon_bandwidth_meV": 100, "spin_wave_stiffness_meV_Å2": 252, "exchange_stiffness_pJ_per_m": 2.5, "mean_spins_with_what_they_induce_μB": {"Fe": 4.36, "Cr": 2.84}, "chief_couplings": [{"pair": "Cr–Cr", "distance_Å": 3.63, "neighbours": 3, "spins": "parallel", "J_meV": 16.6}, {"pair": "Cr–Cr", "distance_Å": 3.76, "neighbours": 3, "spins": "parallel", "J_meV": 6.4}, {"pair": "Cr–Cr", "distance_Å": 6.4, "neighbours": 12, "spins": "parallel", "J_meV": 0.6}, {"pair": "Fe–Cr", "distance_Å": 4.34, "neighbours": 12, "spins": "opposed", "J_meV": -10.5}, {"pair": "Fe–Cr", "distance_Å": 6.76, "neighbours": 12, "spins": "opposed", "J_meV": -2.7}, {"pair": "Fe–Fe", "distance_Å": 7.39, "neighbours": 12, "spins": "parallel", "J_meV": -6.2}, {"pair": "Fe–Fe", "distance_Å": 10.45, "neighbours": 6, "spins": "parallel", "J_meV": -2.6}]}, "ground_state": {"method": "r²SCAN", "program": "dft", "energy_above_hull_meV_per_atom": 0, "magnetic_order": "ferrimagnetic"}, "notes_on_the_results": {"notes": ["In this calculation it is an insulator, with a gap of 0.10 eV. That is judged on a k-mesh, between whose points so narrow a gap may close. The moments on Cu (0.13 μB) and Se1 (0.15 μB) count as induced, and not as spins. Induced moments are by Hirshfeld's partitioning.", "All of one atom's couplings add up to: Fe +73.5, Cr +108 meV. In such a sum each counts as positive where it favours this order. The model fades them out between 7 and 14 Å, and each sum is of the faded ones, though the chief couplings are given whole. In the model, parallel spins lie 62 meV per spin above this order, with the structure held.", "In the model this order is stable against every small turn, so no spiral, canting or other order lies lower.", "The response is on a k-mesh of 343 points, with a smearing of 0.1 eV. The DFT code warned that this smearing is too wide for a gap on that mesh, so the couplings may be far from those at 0 K.", "With the same couplings, quantum spins that all had one S would have mean-field and Curie–Weiss temperatures (S + 1)/S times as large as these classical ones. But the model's moments differ in size, and if the real spins do too, no such factor holds.", "For Cr, Mn, Fe and Ni, r²SCAN's couplings are usually too strong (judging by Alaei et al., arXiv:2504.15764). Classical spins order too low, which partly hides that in the temperature."]}, "run_times": {"this_property": ["r²SCAN single point (14 atoms, 4×4×4 k-mesh, spin-polarised, light settings): 22 s on 4 vCPUs (AMD EPYC).", "r²SCAN single point with exchange couplings (14 atoms, 7×7×7 k-mesh, spin-polarised): 5.9 min on 16 vCPUs (Intel Xeon).", "UppASD, classical Heisenberg Monte Carlo temperature scan with the model's ground state and spin waves (5 spins and 509 couplings per cell, supercells of some thousands of spins): 2.5 min on 2 vCPUs (AMD EPYC).", "Together these used 1.7 vCPU-hours."]}}